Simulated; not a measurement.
{"formula": "SrCa3Rh", "space_group": "P-1", "property": "relaxed structure and formation energy", "method": {"name": "r²SCAN", "program": "dft", "known_error": "On alloys and other crystals with few anions or none in our tests, it missed measured formation enthalpies by 0.05 eV per atom and volumes by 1.5% on average. Its competing phases and elements may have used any of our builds. Put on one zero, their energies agreed within 0.13 meV per atom in nine of ten, but about one magnetic run in fifty ended in another state."}, "notes": ["A learned potential took the relaxation's first steps, and DFT finished it. No distortion of lower symmetry was looked for, except any that an order of spins or orbitals brings, so the crystal may be unstable against one.", "The hull is built from a list of measured and predicted phases of these elements, in the same method. Most of those were relaxed by a learned potential and then loosely by DFT, which in a few left the potential's cell as it was.", "In our tests the cohesive energies of 22 transition metals missed by 0.4 eV per atom on average, and a compound carries its elements' errors in proportion.", "The states at the Fermi level are averaged over about 0.1 eV.", "A label such as Ca1 counts that element's sites, in the structure's order.", "The formation energy is relative to fcc Sr (ferromagnetic in r²SCAN, unlike the real metal; the moments lower that metal by about 8 meV per Sr atom), fcc Ca and fcc Rh.", "Our list of phases has no other structure of this formula, so none was compared."], "values": {"formation_energy_eV_per_atom": -0.207, "energy_above_hull_meV_per_atom": 37, "cohesive_energy_eV_per_atom": 2.9, "band_gap_eV": 0.0, "states_at_fermi_level_per_eV_per_atom": 0.62, "unenhanced_sommerfeld_coefficient_mJ_per_K2_per_mol_of_atoms": 1.45, "density_g_per_cm3": 2.87, "volume_Å3_per_atom": 36.0, "magnetic_order": "none", "dimensions_of_bonding": 3, "is_polar": false, "nearest_neighbours_Å": {"Ca–Rh": 2.8, "Sr–Rh": 2.98}, "neighbours": {"Sr": "1 Rh at 2.98 Å and 8 Ca at 3.82 to 4.05 Å", "Ca1": "2 Rh at 2.88 Å (180° apart) and 4 Ca (2 at 3.58 and 2 at 3.70 Å)", "Ca2": "2 Rh at 2.87 Å (180° apart) and 2 Ca at 3.53 Å", "Ca3": "2 Rh at 2.98 and 2.99 Å (106° apart), 4 Ca at 3.53 to 3.82 Å and 2 Sr at 3.82 and 3.86 Å", "Ca4": "2 Rh at 2.80 and 3.21 Å and 5 Ca at 3.42 to 3.90 Å", "Rh": "6 Ca at 2.80 to 3.21 Å and 1 Sr at 2.98 Å"}, "shortest_distances_of_other_pairs_Å": {"Sr–Sr": 3.93}, "lowest_mixture_of_other_formulas": [{"formula": "Ca3Rh", "space_group": "Pnma", "share_of_atoms": 0.8, "formation_energy_eV_per_atom": -0.305, "structure_is_by_analogy": true}, {"formula": "Sr", "share_of_atoms": 0.2}], "energy_above_that_mixture_meV_per_atom": 37}, "structure": {"cell": {"a": 6.889, "b": 7.76, "c": 7.909, "alpha": 65.27, "beta": 78.32, "gamma": 69.99}, "sites": [["Sr", "2i", 0.4898, 0.2516, 0.711], ["Ca", "1a", 0, 0, 0], ["Ca", "1c", 0, 0.5, 0], ["Ca", "2i", 0.0399, 0.2652, 0.4876], ["Ca", "2i", 0.4507, 0.7196, 0.811], ["Rh", "2i", 0.2082, 0.5946, 0.2155]], "relaxed_in": "r²SCAN", "before_relaxation": {"source": "a calculated one from the Alexandria database", "space_group": "P-1", "cell": {"a": 6.838, "b": 7.778, "c": 7.915, "alpha": 64.69, "beta": 78.8, "gamma": 70.08}, "sites": [["Sr", "2i", 0.4785, 0.2555, 0.7109], ["Ca", "1a", 0, 0, 0], ["Ca", "1c", 0, 0.5, 0], ["Ca", "2i", 0.0344, 0.2621, 0.4877], ["Ca", "2i", 0.4476, 0.7235, 0.8086], ["Rh", "2i", 0.2099, 0.5904, 0.2222]]}}, "notes_on_the_results": {"notes": ["No moments survive from a start with parallel spins."]}, "run_times": {"relaxation_and_ground_state": ["The learned potential PET-MAD, first guess at the structure, which DFT may not use (10 atoms): 15 s on 4 vCPUs (AMD EPYC).", "r²SCAN single point (10 atoms, 36 k-points, spin-polarised): 42 s on 4 vCPUs (AMD EPYC).", "r²SCAN single point, 2 runs (10 atoms, 112 k-points, light settings): 7 s and 23 s (spin-polarised) on 16 vCPUs (AMD EPYC).", "r²SCAN relaxation, 2 runs (10 atoms): 23 s (252 k-points, 3 steps) and 27 s (120 k-points, 6 steps) on 16 vCPUs (AMD EPYC).", "r²SCAN single point with band energies (10 atoms, 150 k-points, bands at 324 k-points): 22 s on 16 vCPUs (AMD EPYC).", "Together these used 31 vCPU-minutes."]}}